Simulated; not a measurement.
{"formula": "ZrCoP", "space_group": "Pnma", "property": "Seebeck coefficient against doping and temperature", "of": {"carriers": "holes"}, "method": {"name": "Boltzmann equation at a constant relaxation time, on r²SCAN's bands with spin–orbit coupling", "program": "The DFT code and BoltzTraP2 26.3.1", "known_error": "In our tests on six undoped semimetals at 300 K, it had the wrong sign in four, and missed the measured coefficients by 9 to 177 μV/K. In later tests with the DFT code on ScAs and WSi₂, whose bands overlap by over 1 eV, it had the right signs, and missed their small coefficients by up to 7 μV/K. Our only test on a doped crystal whose bands overlap by over 0.1 eV in r²SCAN was Cu₃SbSe₄, which is really a semiconductor, and there it missed measured coefficients by up to 340 μV/K."}, "notes": ["BoltzTraP2 interpolated the bands from 706 k-points that symmetry leaves distinct, and misses further points near the edges by about 3 meV.", "Each mass is that of one parabolic band with as many holes and the same conductivity or Seebeck coefficient. Those are of the holes alone, and count the undoped crystal's own among them.", "The values without an axis are for grains of all orientations side by side.", "While one sign of carrier conducts, the coefficient depends on how the relaxation time changes with energy, and not on its length. The second set of values has scattering in proportion to the density of states, which in doped crystals missed measurements by more, nearly always falling short, and sometimes had the wrong sign. Among undoped semimetals it had the measured sign in CoSi, NbP, NbAs, TaAs and ScAs, but on r²SCAN's bands not in Fe₂VAl.", "Doping only moves the Fermi level in the static crystal's bands, which is crude at 10²¹ per cm³. Phonon drag and polarons are left out, and whether the crystal can be so doped or so heated isn't calculated."], "caution": "Some of these results are doubtful; see the notes after them.", "structure": {"cell": {"a": 6.317, "b": 3.685, "c": 7.109}, "sites": [["Zr", "4c", 0.0174, 0.25, 0.1843], ["Co", "4c", 0.137, 0.25, 0.5605], ["P", "4c", 0.276, 0.25, 0.8889]], "relaxed_in": "r²SCAN", "starting_structure": "a calculated one from the Materials Project"}, "values": {"net_doping_per_cm3": [1e+18, 1e+19, 1e+20, 1e+21], "seebeck_coefficient_microvolt_per_K": {"300 K": [-18, -18, -9, 52], "600 K": [-24, -24, -18, 33], "900 K": [-29, -29, -25, 13]}, "seebeck_coefficient_with_scattering_by_density_of_states_microvolt_per_K": {"300 K": [-37, -37, -43, -87], "600 K": [-44, -44, -47, -67], "900 K": [-35, -35, -37, -50]}, "seebeck_coefficient_by_axis_microvolt_per_K": {"a": {"300 K": [37, 38, 41, 51], "600 K": [40, 40, 45, 63], "900 K": [15, 15, 20, 52]}, "b": {"300 K": [-18, -17, -8, 53], "600 K": [-24, -23, -17, 36], "900 K": [-24, -24, -20, 18]}, "c": {"300 K": [-58, -58, -52, 52], "600 K": [-57, -57, -53, 2], "900 K": [-56, -56, -53, -16]}}, "conductivity_over_relaxation_time_1e18_per_ohm_m_s": {"300 K": [20, 19, 19, 22], "600 K": [26, 26, 26, 26], "900 K": [33, 33, 33, 32]}, "conductivity_over_relaxation_time_by_axis_1e18_per_ohm_m_s": {"a": {"300 K": [13, 13, 14, 21], "600 K": [14, 14, 15, 19], "900 K": [17, 17, 18, 20]}, "b": {"300 K": [27, 26, 26, 31], "600 K": [36, 36, 36, 36], "900 K": [46, 46, 46, 45]}, "c": {"300 K": [19, 19, 17, 16], "600 K": [28, 28, 27, 23], "900 K": [37, 37, 36, 32]}}, "undoped_seebeck_coefficient_microvolt_per_K": {"300 K": -18, "600 K": -24, "900 K": -29}, "undoped_seebeck_coefficient_with_scattering_by_density_of_states_microvolt_per_K": {"300 K": -37, "600 K": -44, "900 K": -35}, "undoped_seebeck_coefficient_by_axis_microvolt_per_K": {"a": {"300 K": 37, "600 K": 40, "900 K": 15}, "b": {"300 K": -18, "600 K": -24, "900 K": -24}, "c": {"300 K": -58, "600 K": -57, "900 K": -56}}, "undoped_conductivity_over_relaxation_time_1e18_per_ohm_m_s": {"300 K": 20, "600 K": 26, "900 K": 33}, "undoped_conductivity_over_relaxation_time_by_axis_1e18_per_ohm_m_s": {"a": {"300 K": 13, "600 K": 14, "900 K": 17}, "b": {"300 K": 27, "600 K": 36, "900 K": 46}, "c": {"300 K": 19, "600 K": 28, "900 K": 37}}, "undoped_carriers_of_each_sign_per_cm3": {"300 K": 1.9e+20, "600 K": 4.1e+20, "900 K": 7.5e+20}, "fermi_level_below_the_valence_band_top_eV": {"300 K": [0.15, 0.15, 0.16, 0.21], "600 K": [0.12, 0.12, 0.12, 0.18], "900 K": [0.1, 0.1, 0.1, 0.16]}, "conductivity_mass_in_electron_masses": {"300 K": [0.68, 0.69, 0.78, 1.5], "600 K": [1.4, 1.4, 1.5, 1.9], "900 K": [2.1, 2.1, 2.1, 2.3]}, "seebeck_mass_in_electron_masses": {"300 K": [1.2, 1.2, 1.4, 3.3], "600 K": [2.2, 2.2, 2.3, 3.1], "900 K": [2.9, 2.9, 2.9, 3.2]}, "highest_power_factor_over_relaxation_time_1e10_W_per_m_K2_s": {"300 K": 6.1, "600 K": 2.8, "900 K": 0.58}, "doping_at_that_power_factor_per_cm3": {"300 K": 1e+21, "600 K": 1e+21, "900 K": 1e+21}, "seebeck_coefficient_at_that_power_factor_microvolt_per_K": {"300 K": 52, "600 K": 33, "900 K": 13}, "overlap_of_these_bands_eV": 0.25}, "ground_state": {"method": "r²SCAN", "program": "dft", "energy_above_hull_meV_per_atom": 0, "magnetic_order": "none"}, "notes_on_the_results": {"notes": ["The undoped crystal's own electrons and holes change the coefficient by 10 μV/K or more up to 10²¹ per cm³ at 300 K, up to 10²¹ at 600 K and up to 10²¹ at 900 K, and the second set's often at heavier doping and lower temperature too. Those values, of which some even have their sign reversed, hang on the overlap, and on giving electrons and holes the same relaxation time. r²SCAN can close a real gap. HSE06 gives these bands no gap.", "The bands have an overlap of 0.25 eV, against an overlap of 0.25 eV without spin–orbit coupling. A narrow gap or an overlap can change much with the method, and these results with it.", "Within 0.3 eV of their top, the valence bands have maxima at a point near k = (0.37, 0, 0) (2 valleys), at a point near k = (0.27, 0.14, 0.23) (8 valleys, 0.21 eV lower) and at a point near k = (0.03, 0, 0.4) (2 valleys, 0.21 eV lower). Here k is in the reciprocal axes of the conventional cell. Valleys with a barrier of under 15 meV between them count as one.", "If the real crystal has a gap, even HSE06 may leave it too narrow or closed, since the structure was relaxed without one, which can move the bonds that set it.", "The undoped values hang on the overlap, and the coefficient above all on the assumption that electrons and holes have the same relaxation time.", "The highest power factor is sought among the dopings of 10¹⁷ to 10²¹ per cm³ that give the coefficient the carriers' own sign, and leave the Fermi level within 0.5 eV of the overlap. At 300, 600 and 900 K it is still rising at one of those limits. At 300, 600 and 900 K its coefficient is under 100 μV/K in size, so the carriers' own conduction of heat would leave a poor thermoelectric."]}, "run_times": {"this_property": ["r²SCAN+SOC single point with band energies, 4 runs (12 atoms, 320 k-points): from 26 s (bands at 52 k-points) to 67 s (bands at 254 k-points) on 16 vCPUs (AMD EPYC), summing to 3.5 min.", "BoltzTraP2, band interpolation and Boltzmann transport (12 atoms, 14 bands, 706 irreducible k-points): 24 s on 4 vCPUs (Intel Xeon).", "BoltzTraP2, band interpolation and search for valleys (12 atoms, 14 bands, 706 irreducible k-points): 18 s on 4 vCPUs (Intel Xeon).", "Together these used 60 vCPU-minutes."]}}